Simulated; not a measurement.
{"formula": "CuAlCr4Te8", "space_group": "F-43m", "property": "band gap and magnetic moments under pressure", "method": {"name": "r²SCAN+rVV10, from cells of slightly less and more volume with the shape and atoms relaxed, at 0 K", "program": "dft", "known_error": "In our tests of r²SCAN on nine mostly stiff crystals without moments, the gap's dE/d ln V was on average 1.0 eV from the measured one and its dE/dP 7 meV per GPa, though a soft crystal's error per GPa can be many times that, and those tests say nothing of a magnet's slopes."}, "notes": ["The remaining notes are on the crystal's structure and ground state.", "The ground state's band edges weren't searched for again with spin–orbit coupling, so its gap with that may be too wide. The ground state's two gaps alone don't show whether spin–orbit coupling has inverted the bands.", "Without a U, the gap in r²SCAN+rVV10 of a compound with moments on an open d shell can be several times too narrow.", "With spin–orbit coupling a gap in r²SCAN+rVV10 is usually too narrow, unless the bands are inverted, so it needn't be nearer the real one than the gap without.", "r²SCAN+rVV10 can choose the wrong magnetic order, or give one to a crystal that really has none."], "caution": "Some of these results are doubtful; see the notes after them.", "values": {"gap_slope_with_pressure_meV_per_GPa": -17.0, "gap_slope_with_log_volume_eV": 1.05, "least_direct_gap_slope_with_log_volume_eV": 1.84, "log_moment_slope_with_log_volume": 0.59, "hydrostatic_bulk_modulus_GPa": 61.8}, "structure": {"cell": {"a": 11.305}, "sites": [["Cu", "4a", 0, 0, 0], ["Al", "4c", 0.25, 0.25, 0.25], ["Cr", "16e", 0.6285, 0.6285, 0.6285], ["Te", "16e", 0.384, 0.384, 0.384], ["Te", "16e", 0.8679, 0.8679, 0.8679]], "relaxed_in": "r²SCAN+rVV10", "starting_structure": "a calculated one, made by putting other elements into a structure from the Materials Project or the Crystallography Open Database and relaxing it with the learned potential PET-OMat"}, "ground_state": {"method": "r²SCAN+rVV10", "program": "dft", "energy_above_hull_meV_per_atom": 0, "band_gap_eV": 0.39, "band_gap_with_spin_orbit_eV": 0.12, "magnetic_order": "antiferromagnetic", "kind_of_order_is_decided_in_this_method": false}, "notes_on_the_results": {"notes": ["With 1% less and more volume (steps of 0.01 in ln V), and the shape and atoms relaxed, in the same magnetic order, the pressure changes by +0.63 and −0.60 GPa, which is a bulk modulus of 61.8 GPa.", "The r²SCAN+rVV10 gap changes by −11 meV when squeezed and by +10 meV when stretched, so dE/d ln V is 1.05 eV and dE/dP is −17.0 meV per GPa.", "The least direct gap changes by −19 meV when squeezed and by +17 meV when stretched, so its dE/d ln V is 1.84 eV and its dE/dP is −29.8 meV per GPa.", "The integral of the spin density's size, which is 1.10 μB per atom, changes by −0.59% when squeezed and by +0.60% when stretched, so d ln m/d ln V is 0.59.", "Spin–orbit coupling more than halves the gap in r²SCAN+rVV10, so these values, which leave it out, may be far off.", "The remaining notes are on the crystal's structure and ground state.", "The magnetic order is undecided, since the lowest states are too close to rank with confidence.", "The gap depends on the order: in r²SCAN+rVV10 and on the same k-points, another state, with a net moment of 12.0 μB per formula unit, has no gap."]}, "run_times": {"this_property": ["r²SCAN+rVV10 relaxation in a fixed cell, 5 runs (28 atoms, 64 k-points, spin-polarised): from 54 s (1 step) to 2.5 min (4 steps) on 16 vCPUs (AMD EPYC), summing to 8.3 min.", "r²SCAN+rVV10 single point with band energies, 3 runs (28 atoms, 64 k-points, bands at 21 k-points, spin-polarised): 62 to 83 s each on 16 vCPUs (AMD EPYC), summing to 3.7 min.", "Together these used 3.2 vCPU-hours."]}}